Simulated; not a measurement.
{"formula": "Ti6CoP2", "space_group": "P-62m", "property": "magnetic ground state among collinear orders", "method": {"name": "r²SCAN", "program": "dft", "known_error": "On metals with no moment on V to Ni or in an f shell in our tests, it told rightly whether a magnet has a net moment or is an antiferromagnet in 4 of 7, gave moments to 7 of 18 that have no magnetic order, and made weak magnets' moments several times too large. Its competing phases and elements may have used any of our builds. Put on one zero, their energies agreed within 0.13 meV per atom in nine of ten, but about one magnetic run in fifty ended in another state."}, "notes": ["The moments are spins alone, and a site's is that within a sphere whose radius is about 0.4 of its atom's shortest bond.", "A label such as Ti1 counts that element's sites, in the structure's order.", "r²SCAN puts the magnetic metals Cr, Fe and Co too low in energy beside many of their compounds, so one that has been made can seem unstable, most of all where that element is among its competing phases.", "Plain r²SCAN's moments in the antiferromagnetic metals that we tested were about right where the measured ones are large, but 1 to 2 μB too high where those are about 2 μB or less. Plain r²SCAN also gives moments, small or large, to many metals that have no magnetic order."], "caution": "Some of these results are doubtful; see the notes after them.", "values": {"magnetic_order": "antiferromagnetic", "kind_of_order_is_decided_in_this_method": true, "net_moment_μB_per_formula_unit": 0.0, "site_moments_μB": {"Ti1": [0.35, -0.35, 0.27, -0.27], "Co": [0.15, -0.15]}, "list_of_orders": [{"order": "spins opposed in all of the Ti1–Ti1 pairs at 3.27 Å and 2/3 at 3.56 Å (0.1 μB on Co)", "energy_meV_per_magnetic_atom": -4.9}, {"order": "spins opposed in all of the Ti1–Ti1 pairs at 3.27 Å, all of the Co–Co pairs at 3.27 Å and none of the Ti1–Ti1 pairs at 3.56 Å (0.2 μB on Ti and 0.1 μB on Co)", "energy_meV_per_magnetic_atom": -2.0}, {"order": "no moments", "energy_meV_per_magnetic_atom": 0}]}, "structure": {"cell": {"a": 6.814, "c": 3.281}, "sites": [["Ti", "3f", 0.4144, 0, 0], ["Ti", "3g", 0.7466, 0, 0.5], ["Co", "1a", 0, 0, 0], ["P", "2d", "1/3", "2/3", 0.5]], "relaxed_in": "r²SCAN", "starting_structure": "a calculated one from the Open Quantum Materials Database"}, "ground_state": {"method": "r²SCAN", "program": "dft", "energy_above_hull_meV_per_atom": 51}, "notes_on_the_results": {"notes": ["By their coarse meshes of k-points, the list's energies can be several meV off.", "Spins are opposed in all of the Ti1–Ti1 pairs at 3.28 Å and in 2/3 at 3.55 Å. DFT often gives a metal weak moments that the real one lacks, so this one's may not be real.", "This is the lowest state found from five collinear starts. The list's distances and energies, per magnetic atom, are from rougher runs with fewer k-points, on the structure relaxed from parallel spins. The order that ends lowest has all of Ti1–Ti1 at 3.27 Å, all of Co–Co at 3.27 Å and 2/3 of Ti1–Ti1 at 3.56 Å opposed. With the two compared states relaxed and with the full k-points, this state lies 4.7 meV per magnetic atom below the state without moments. The atoms that count as magnetic here are half of the Ti."]}}